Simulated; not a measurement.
{"formula": "Rb2K2OsO4", "space_group": "C2/m", "property": "orbital make-up of the electronic states", "method": {"name": "r²SCAN, with Löwdin's projections of the states", "program": "our DFT code", "known_error": "In our tests on 61 crystals, our DFT code and VASP agreed within 0.05 eV on a centre and 1 point on a share nine times in ten, but another choice of orbitals often changes a share by 10 to 60% of itself, and typically moves a centre by 0.1 eV, or by 0.3 for an early metal's d and 0.7 for a metal's p."}, "notes": ["Our DFT code projects the states on free atoms' orbitals, made orthogonal by Löwdin's method, and our own script averages over energy, so counts and shares are approximate.", "A shell's centre is the mean energy of the middle 80% of its filled states, over all its element's atoms, and its marks are the means around their 10% and 90% points. Its count includes its share of the bonds, so a formally empty shell has one too.", "What a shell has below the lowest energy that is counted, as in the 2s bands of N, O and F, is left out, so its count can be short.", "Energies are from the valence-band top, and states are counted down to −12 eV, or −17 for Rb 4p and K 3p. A shell may have gaps between its marks, so its centre is a mean and needn't be a level. Weight in a distant band can pull a mark far out, and the centre too.", "The shares of the highest filled and the lowest empty state are means over any states that are degenerate with them. Those within 0.3 eV can differ, since a flatter band nearby can outweigh that state.", "The rest of the states lies in shells that aren't named, such as most elements' outer s, or in no orbital, as between the atoms. Most metals' empty p shells aren't projected on, so their neighbours' counts and shares take in part of that weight.", "These states are calculated without spin–orbit coupling, which would split Os 5d and Rb 4p.", "The remaining notes are on the crystal's structure and ground state.", "The magnetic orders were compared without spin–orbit coupling, which is strong on Os, and can change which is lowest.", "r²SCAN can choose the wrong magnetic order, or give one to a crystal that really has none."], "caution": "The crystal's structure or ground state is in some doubt; see the notes after the results.", "structure": {"cell": {"a": 9.745, "b": 6.405, "c": 6.089, "beta": 108.2}, "sites": [["Rb", "4i", 0.3824, 0, 0.1604], ["K", "4i", 0.1952, 0, 0.5885], ["Os", "2a", 0, 0, 0], ["O", "8j", 0.1107, 0.2087, 0.1982]], "relaxed_in": "r²SCAN", "starting_structure": "a calculated one, made by putting other elements into a structure from the Materials Project or the Crystallography Open Database and relaxing it with the learned potential PET-OMat"}, "values": {"filled_shells": {"Rb 4p": {"electrons_per_atom": 5.9, "centre_eV": -11.62, "lower_mark_eV": -11.9, "upper_mark_eV": -11.3}, "K 3p": {"electrons_per_atom": 5.9, "centre_eV": -14.34, "lower_mark_eV": -14.5, "upper_mark_eV": -14.2}, "Os 5d": {"electrons_per_atom": 5.7, "centre_eV": -3.62, "lower_mark_eV": -5.9, "upper_mark_eV": -0.1}, "O 2p": {"electrons_per_atom": 5.1, "centre_eV": -3.38, "lower_mark_eV": -5.7, "upper_mark_eV": -1.7}}, "shares_within_0.3_eV_of_the_valence_band_top_percent": {"Os 5d": 50, "O 2p": 46, "the rest": 4}, "shares_within_0.3_eV_of_the_conduction_band_bottom_percent": {"Os 5d": 52, "O 2p": 40, "the rest": 8}, "shares_of_the_highest_filled_state_percent": {"Os 5d": 49, "O 2p": 47, "the rest": 3}, "shares_of_the_lowest_empty_state_percent": {"Os 5d": 52, "O 2p": 38, "the rest": 10}}, "ground_state": {"method": "r²SCAN", "program": "our DFT code", "energy_above_hull_meV_per_atom": 3, "magnetic_order": "antiferromagnetic", "kind_of_order_is_decided_in_this_method": false}, "notes_on_the_results": {"notes": ["The highest energy at which Rb 4p holds most of the states is −11.22 eV, and the next band begins 4.95 eV above that. The highest energy at which K 3p holds most of the states is −14.07 eV, and the next band begins 2.05 eV above that.", "The remaining notes are on the crystal's structure and ground state.", "The magnetic order is undecided, since the lowest states are too close to rank with confidence.", "The gap depends on the order: in r²SCAN and on the same k-points, another state, with a net moment of 2.0 μB per formula unit, has a gap that is 0.14 eV narrower.", "Without a U, the gap in r²SCAN of a compound with moments on an open d shell can be several times too narrow."]}, "run_times": {"this_property": ["Our DFT code, r²SCAN single point with density of states (18 atoms, 80 k-points, 560-point k-mesh for the density of states, spin-polarised): 3.2 min on 16 vCPUs (Intel Xeon)."]}}